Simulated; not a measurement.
{"formula": "YIrO5", "space_group": "C2/c", "property": "plasma frequency and Fermi velocity", "method": {"name": "r²SCAN", "program": "The DFT code and BoltzTraP2 26.3.1", "known_error": "In our tests on 28 metals, its plasma frequencies missed the measured ones by 13% in the median and were mostly too high, most of all in the magnets Fe and FeSn, at 1.7 and 2.6 times the measured."}, "notes": ["BoltzTraP2 interpolated the bands from 320 irreducible k-points. The sums over the Fermi surface are at 300 K, without spin–orbit coupling. The plasma frequency is Drude's, unscreened. All electrons are taken to have one mean free path λ, which isn't calculated. Correlations that make electrons heavier are left out."], "values": {"plasma_frequency_eV": 1.41, "rms_fermi_velocity_1e5_m_per_s": 1.57, "resistivity_times_mean_free_path_1e-16_ohm_m2": 41.6, "lowest_plasma_frequency_eV": 1.17, "highest_plasma_frequency_eV": 1.63, "resistivity_times_mean_free_path_along_best_axis_1e-16_ohm_m2": 35.2, "resistivity_times_mean_free_path_along_worst_axis_1e-16_ohm_m2": 56.0}, "structure": {"cell": {"a": 8.935, "b": 6.467, "c": 7.369, "beta": 114.21}, "sites": [["Y", "4e", 0, 0.4595, 0.25], ["Ir", "4a", 0, 0, 0], ["O", "4e", 0, 0.1008, 0.25], ["O", "8f", 0.0141, 0.2964, 0.9686], ["O", "8f", 0.2168, 0.0178, 0.6125]], "relaxed_in": "r²SCAN", "starting_structure": "a calculated one from the Alexandria database"}, "ground_state": {"method": "r²SCAN", "program": "dft", "energy_above_hull_meV_per_atom": 135, "magnetic_order": "none"}, "notes_on_the_results": {"notes": ["The plasma frequency is 1.63 eV along b, 1.41 normal to the bc plane and 1.17 along c, with a root mean square of 1.41.", "The resistivity times λ is 35.2 × 10⁻¹⁶ Ω m² along b, 38.7 normal to the bc plane and 56.0 along c, with a harmonic mean of 41.6.", "The remaining notes are on the crystal's structure and ground state.", "Spin–orbit coupling takes the ground state's density of states at the Fermi level from 0.43 to 0.32 per eV per atom."]}, "run_times": {"this_property": ["r²SCAN single point with band energies, 3 runs (14 atoms, 245 k-points): from 8 s (bands at 112 k-points) to 17 s (bands at 320 k-points) on 16 vCPUs (AMD EPYC), summing to 37 s.", "BoltzTraP2, band interpolation and Boltzmann transport, 2 runs (14 atoms, 6 bands): 3 s (112 irreducible k-points) and 3 s (320 irreducible k-points) on 4 vCPUs (AMD EPYC).", "Together these used 10 vCPU-minutes."]}}